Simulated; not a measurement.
{"formula": "CaFe4Sb12", "space_group": "Im-3", "property": "cell", "units": {"volume": "Å³ per atom", "a": "Å"}, "notes": ["A calculated cell leaves out zero-point and thermal expansion, unless its method names them.", "The starting structure is a calculated one from the Materials Project, with 17 atoms in the primitive cell.", "The ground states with a U are in PBE+U (U = 3.5 eV on Fe).", "Each ground state has the lowest of a few collinear magnetic orders, which needn't be the real crystal's.", "A method without structure_from relaxed the crystal itself. Its time sums all of its runs on this crystal, with any search of magnetic orders. A method with structure_from starts from that ground state, whose runs its time leaves out, and so does one with relaxed_again_from, which then relaxes the crystal by its own method. Runs on elements and free atoms, which many crystals share, are mostly left out too. Machines differ, so like runs' times can differ severalfold. K-points are counted before symmetry."], "calculated": {"the local density approximation": [{"method": "LDA", "program": "our DFT code", "values": {"volume": 21.35, "a": 8.988}, "magnetic_order": "ferromagnetic", "vCPU_hours": 2.3, "longest_run": "Our DFT code, LDA single point (17 atoms, 5×5×5 k-mesh, spin-polarised, light settings): 3.0 min on 16 vCPUs (AMD EPYC)"}], "GGAs": [{"method": "AM05", "program": "VASP 6.6.1", "values": {"volume": 21.83, "a": 9.054}, "magnetic_order": "ferromagnetic"}, {"method": "BLYP", "program": "our DFT code", "values": {"volume": 24.69, "a": 9.433}, "magnetic_order": "antiferromagnetic, undecided", "vCPU_hours": 3.4, "longest_run": "Our DFT code, BLYP single point (17 atoms, 5×5×5 k-mesh, spin-polarised, light settings): 3.7 min on 16 vCPUs (Intel Xeon)"}, {"method": "PBE", "program": "our DFT code", "values": {"volume": 22.91, "a": 9.2}, "magnetic_order": "ferromagnetic", "vCPU_hours": 2.5, "longest_run": "Our DFT code, PBE single point (34 atoms, 64 k-points, spin-polarised, light settings): 92 s on 16 vCPUs (AMD EPYC)"}, {"method": "PBEsol", "program": "our DFT code", "values": {"volume": 21.89, "a": 9.063}, "magnetic_order": "ferromagnetic", "vCPU_hours": 2.1, "longest_run": "Our DFT code, PBEsol single point (34 atoms, 64 k-points, spin-polarised, light settings): 1.7 min on 16 vCPUs (AMD EPYC)"}, {"method": "revPBE", "program": "our DFT code", "values": {"volume": 23.31, "a": 9.254}, "magnetic_order": "ferromagnetic", "vCPU_hours": 1.9, "longest_run": "Our DFT code, revPBE single point (34 atoms, 108 k-points, spin-polarised): 77 s on 16 vCPUs (AMD EPYC)"}, {"method": "RPBE", "program": "our DFT code", "values": {"volume": 23.47, "a": 9.276}, "magnetic_order": "ferromagnetic", "vCPU_hours": 1.7, "longest_run": "Our DFT code, RPBE relaxation (34 atoms, 54 k-points, spin-polarised, 7 steps): 49 s on 16 vCPUs (Intel Xeon)"}], "GGAs with dispersion forces": [{"method": "BEEF-vdW", "program": "VASP 6.6.1", "values": {"volume": 23.43, "a": 9.27}, "magnetic_order": "ferromagnetic, undecided"}, {"method": "optB86b-vdW", "program": "VASP 6.6.1", "values": {"volume": 22.47, "a": 9.142}, "magnetic_order": "ferromagnetic"}, {"method": "optB88-vdW", "program": "VASP 6.6.1", "values": {"volume": 23.01, "a": 9.214}, "magnetic_order": "ferromagnetic"}, {"method": "PBE+D3", "program": "our DFT code", "values": {"volume": 22.0, "a": 9.078}, "magnetic_order": "ferromagnetic", "vCPU_hours": 3.9, "longest_run": "Our DFT code, PBE+D3 single point (17 atoms, 256 k-points, spin-polarised): 2.5 min on 4 vCPUs (Intel Xeon)"}, {"method": "rev-vdW-DF2", "program": "VASP 6.6.1", "values": {"volume": 22.61, "a": 9.161}, "magnetic_order": "ferromagnetic"}, {"method": "revPBE+D3", "program": "our DFT code", "values": {"volume": 21.61, "a": 9.024}, "magnetic_order": "ferromagnetic", "vCPU_hours": 3.3, "longest_run": "Our DFT code, revPBE+D3 relaxation (68 atoms, 24 k-points, spin-polarised, 4 steps): 2.2 min on 16 vCPUs (Intel Xeon)"}, {"method": "rVV10", "program": "VASP 6.6.1", "values": {"volume": 23.69, "a": 9.304}, "magnetic_order": "ferromagnetic"}, {"method": "vdW-DF-cx", "program": "VASP 6.6.1", "values": {"volume": 22.13, "a": 9.095}, "magnetic_order": "ferromagnetic"}, {"method": "vdW-DF2", "program": "VASP 6.6.1", "values": {"volume": 25.85, "a": 9.579}, "magnetic_order": "antiferromagnetic"}, {"method": "vdW-DF3-opt2", "program": "VASP 6.6.1", "values": {"volume": 22.52, "a": 9.148}, "magnetic_order": "ferromagnetic"}], "meta-GGAs": [{"method": "MS2", "program": "VASP 6.6.1", "notes": ["In our tests on magnetic metals, MS2's runs in VASP on one structure settled in states up to 0.17 eV per atom apart."], "values": {"volume": 22.35, "a": 9.125}, "magnetic_order": "ferromagnetic, undecided"}, {"method": "r²SCAN", "program": "our DFT code", "values": {"volume": 22.9, "a": 9.199}, "magnetic_order": "antiferromagnetic", "vCPU_hours": 2.1, "longest_run": "Our DFT code, r²SCAN single point with band energies (34 atoms, 128 k-points, bands at 32 k-points, spin-polarised): 65 s on 16 vCPUs (AMD EPYC)"}, {"method": "r²SCAN", "program": "VASP 6.6.1", "values": {"volume": 22.93, "a": 9.204}, "magnetic_order": "antiferromagnetic"}, {"method": "r²SCAN+D3", "program": "our DFT code", "values": {"volume": 22.41, "a": 9.133}, "magnetic_order": "antiferromagnetic", "vCPU_hours": 2.2, "longest_run": "Our DFT code, r²SCAN+D3 single point (34 atoms, 128 k-points, spin-polarised): 61 s on 16 vCPUs (AMD EPYC)"}, {"method": "r²SCAN+D4", "program": "our DFT code", "values": {"volume": 22.58, "a": 9.156}, "magnetic_order": "antiferromagnetic", "vCPU_hours": 2.5, "longest_run": "Our DFT code, r²SCAN+D4 single point with band energies (34 atoms, 128 k-points, bands at 32 k-points, spin-polarised): 2.6 min on 16 vCPUs (AMD EPYC)"}, {"method": "r²SCAN+rVV10", "program": "our DFT code", "values": {"volume": 22.56, "a": 9.154}, "magnetic_order": "antiferromagnetic", "vCPU_hours": 2.3, "longest_run": "Our DFT code, r²SCAN+rVV10 single point with band energies (34 atoms, 128 k-points, bands at 32 k-points, spin-polarised): 74 s on 16 vCPUs (AMD EPYC)"}], "functionals with a Hubbard U": [{"method": "PBE+U", "program": "our DFT code", "values": {"volume": 25.16, "a": 9.493}, "magnetic_order": "antiferromagnetic", "vCPU_hours": 2.3, "longest_run": "Our DFT code, PBE+U search for the lowest filling of the orbitals (17 atoms, 2×2×2 k-mesh, spin-polarised, light settings): 6.1 min on 4 vCPUs (AMD EPYC)"}], "hybrid functionals": [{"method": "B3LYP", "program": "our DFT code", "values": {"volume": 24.79, "a": 9.446}, "magnetic_order": "antiferromagnetic", "vCPU_hours": 60, "longest_run": "Our DFT code, B3LYP relaxation (34 atoms, 2×2×2 k-mesh, spin-polarised, 6 steps): 39 min on 32 vCPUs (AMD EPYC)"}, {"method": "HSE06", "program": "our DFT code", "values": {"volume": 23.43, "a": 9.27}, "magnetic_order": "antiferromagnetic", "vCPU_hours": 60, "longest_run": "Our DFT code, HSE06 relaxation (34 atoms, 2×2×2 k-mesh, spin-polarised, 6 steps): 62 min on 32 vCPUs (Intel Xeon)"}, {"method": "HSE06+D3", "program": "our DFT code", "values": {"volume": 21.82, "a": 9.053}, "magnetic_order": "antiferromagnetic", "vCPU_hours": 70, "longest_run": "Our DFT code, HSE06+D3 relaxation (34 atoms, 2×2×2 k-mesh, spin-polarised, 6 steps): 92 min on 32 vCPUs (Intel Xeon)"}, {"method": "HSEsol", "program": "our DFT code", "values": {"volume": 22.38, "a": 9.13}, "magnetic_order": "antiferromagnetic", "vCPU_hours": 31, "longest_run": "Our DFT code, HSEsol relaxation (34 atoms, 2×2×2 k-mesh, spin-polarised, 5 steps): 22 min on 32 vCPUs (AMD EPYC)"}, {"method": "PBE0", "program": "our DFT code", "values": {"volume": 23.25, "a": 9.247}, "magnetic_order": "antiferromagnetic", "vCPU_hours": 41, "longest_run": "Our DFT code, PBE0 relaxation (34 atoms, 2×2×2 k-mesh, spin-polarised, 6 steps): 36 min on 32 vCPUs (AMD EPYC)"}, {"method": "r²SCAN0", "program": "our DFT code", "values": {"volume": 23.78, "a": 9.317}, "magnetic_order": "antiferromagnetic", "vCPU_hours": 44, "longest_run": "Our DFT code, r²SCAN0 relaxation (34 atoms, 2×2×2 k-mesh, spin-polarised, 6 steps): 40 min on 32 vCPUs (AMD EPYC)"}, {"method": "r²SCANh", "program": "our DFT code", "values": {"volume": 23.12, "a": 9.228}, "magnetic_order": "antiferromagnetic", "vCPU_hours": 37, "longest_run": "Our DFT code, r²SCANh relaxation (34 atoms, 2×2×2 k-mesh, spin-polarised, 5 steps): 32 min on 32 vCPUs (Intel Xeon)"}]}, "without_a_value": [{"methods": ["LAK in VASP"], "why": "It gave no result. It was stopped before it finished."}, {"methods": ["SCAN in VASP"], "why": "Our set-up doesn't run it."}, {"methods": ["OFR2 in VASP"], "why": "It gave no result. The electrons did not reach self-consistency."}]}